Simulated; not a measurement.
{"formula": "Ti5Ta2Nb", "space_group": "Fmm2", "property": "electric field gradients and quadrupole couplings", "method": {"name": "r²SCAN", "program": "dft", "known_error": "In our tests on 74 crystals, 83 quadrupole couplings of various elements lay typically 10% from the measured ones, and within 25% four times in five, though small ones can be far off."}, "notes": ["The gradients are for atoms at rest. Vzz is the tensor's principal value of largest size. A coupling is the size of eQVzz/h, for the isotope's tabulated quadrupole moment Q (Stone, IAEA, INDC(NDS)-0833, 2021). A site's number counts its element's sites in the structure's order.", "Spin–orbit coupling is left out, which can move the gradients at and beside Ta. In our tests it moved some heavy elements' by next to nothing, and Bi's in Bi₂Se₃ by over half."], "caution": "Some of these results are doubtful; see the notes after them.", "structure": {"cell": {"a": 6.732, "b": 8.787, "c": 9.471}, "sites": [["Ti", "4a", 0, 0, 0], ["Ti", "8b", 0.25, 0.25, 0.0481], ["Ti", "8d", 0.248, 0, 0.2556], ["Ta", "8c", 0, 0.2494, 0.7981], ["Nb", "4a", 0, 0, 0.507]], "relaxed_in": "r²SCAN", "starting_structure": "a calculated one from the Alexandria database"}, "values": {"sites": {"Ti1": {"Vzz_1e21_V_per_m2": -2.37, "asymmetry": 0.58, "isotope": "49Ti", "quadrupole_coupling_size_MHz": 14.2, "highest_NQR_line_MHz": 2.93}, "Ti2": {"Vzz_1e21_V_per_m2": 3.07, "asymmetry": 0.75, "isotope": "49Ti", "quadrupole_coupling_size_MHz": 18.3, "highest_NQR_line_MHz": 3.69}, "Ti3": {"Vzz_1e21_V_per_m2": -1.04, "asymmetry": 0.1, "isotope": "49Ti", "quadrupole_coupling_size_MHz": 6.19, "highest_NQR_line_MHz": 1.32}, "Ta": {"Vzz_1e21_V_per_m2": 14.2, "asymmetry": 0.59, "isotope": "181Ta", "quadrupole_coupling_size_MHz": 1086, "highest_NQR_line_MHz": 224}, "Nb": {"Vzz_1e21_V_per_m2": -5.18, "asymmetry": 0.95, "Vzz_axis": "along c", "isotope": "93Nb", "quadrupole_coupling_size_MHz": 40.1, "highest_NQR_line_MHz": 6.16}}}, "ground_state": {"method": "r²SCAN", "program": "dft", "energy_above_hull_meV_per_atom": 99, "magnetic_order": "none"}, "notes_on_the_results": {"notes": ["By Löwdin's projections, Nb's d orbitals hold 4.57 electrons, and dxy + dx²−y² − (dxz + dyz)/2 − dz² is +0.05, with z along the axis of Vzz. These counts move charge from anions to cations, so they compare only between sites with like neighbours, and to about 0.03 electron. A positive imbalance makes Vzz more positive, but uneven p orbitals, which aren't counted, often outweigh it.", "At Ti1, Ti2, Ti3 and Ta, a coarser mesh of k-points may change the gradient by up to a quarter, or by 0.04 × 10²¹ V/m² where it is small.", "Where the asymmetry is near 1, Vzz's sign and axis say little."]}, "run_times": {"this_property": ["r²SCAN single point with electric field gradients, 2 runs (8 atoms): 18 s (1,536 k-points) and 35 s (15×15×15 k-mesh) on 16 vCPUs (AMD EPYC).", "r²SCAN single point (8 atoms, 9×9×9 k-mesh): 46 s on 4 vCPUs (Intel Xeon).", "Together these used 17 vCPU-minutes."]}}